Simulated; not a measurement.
{"formula": "MgZnO2", "space_group": "Pmc2_1", "property": "a dopant's or impurity's charge states, levels and formation energy", "of": {"defect": "Ba on Mg's site"}, "series": ["Guests on Mg's site in MgZnO2 (Pmc2_1)", "Ba on Mg's site in different crystals"], "results": {"r²SCAN": {"method": {"name": "r²SCAN supercell at one k-point, searched from several starting structures in PBEsol, corrected for its size, and set against HSE06's band edges, with the energies of the states that are stable or nearly so from a larger supercell of 160 atoms", "program": "VASP 6.6.1 for the supercells and the alignment of the band edges, and our DFT code for the host's permittivities, gap in HSE06 and competing phases, with our own scripts for the search, the relaxations and the size correction", "known_error": "As it's run here, against 16 measured levels of s and p elements on a site (12 in Si or Ge), this method was 0.09 eV off on average, or 7% of the gap (34% at worst), where guessing mid-gap is 31% off. That passed our mark. It gave no value for 2 more. The tests of the method as it's run here weren't blind: the calculation, and our rules for which values count, were refined after results on those cases had been seen, though nothing was fitted to them. Localised holes have come out as much as 0.8 eV too deep, which for Zn in Ga₂O₃ was 108% of the measured depth. Formation energies were checked only for 8 interstitial 3d metals in Si, and were 0.43 eV (16%) from measured ones on average, and mostly too low.", "formation_energies": "They are VASP's, all lowered by 0.09 eV, which is our DFT code's difference from it on single points at a charge of 0, each with its own elements. That is because VASP's PAW files here are lighter."}, "values": {"host_band_gap_in_HSE06_eV": 3.87, "stable_charges": [1, 0], "transition_levels": [{"charges": "+1/0", "rests_on": "the carrier's orbital in the distorted cell without it, which avoids self-interaction", "above_valence_band_eV": 0.57, "below_conduction_band_eV": 3.3, "kind": "hole localised at the defect"}], "formation_energy_with_fermi_level_at_valence_band_top_eV": {"+1": 0.86, "0": 1.43}, "formation_energy_with_fermi_level_in_mid_gap_eV": 1.43, "growth_for_these_energies": {"favours_the_defect": "most", "chemical_potentials_from_elements_at_0_K_eV": {"Ba": -4.66, "Mg": -4.85}, "in_equilibrium_with": ["the phases into which the crystal would decompose, in its place", "solid ZnO from the Materials Project", "solid BaZnO₂ from the Materials Project", "solid MgO from the Materials Project"]}, "unpaired_electrons": {"+1": 1, "0": 0}, "capture_of_a_carrier": {"charge_before": 1, "captures": "electron", "zero_phonon_line_eV": 3.3, "relaxation_energy_eV": 0.59, "mean_phonon_energy_meV": 54, "huang_rhys_factor": 10.9, "classical_barrier_to_nonradiative_capture_eV": 3.1, "emission_peak_if_radiative_eV": 2.71, "emission_width_at_300_K_eV": 0.48}}, "bader_charges": {"method": "Bader's partition of r²SCAN's density in our DFT code, on VASP's structures and spins, in units of e. They are usually much smaller than formal charges.", "by_the_cell's_charge": {"0": {"guest": 1.47, "atom_that_it_replaces": 1.74, "nearest_neighbours": [{"element": "O", "count": 4, "mean_charge": -1.43, "in_the_perfect_crystal": -1.5}]}}}, "second_code": {"method": "Our DFT code repeated the stable states in r²SCAN as single points on VASP's structures and spins, with its own PAW files and its own energies of the elements. It then searched each for a lower electronic state, with the spin free and the atoms held. The structures, the band edges, any change in a larger supercell and any hydrogen-like estimate are taken from the first calculation, so those aren't checked. For a localised carrier only the closed shell at its structure was repeated, since its energy is taken from that.", "levels_above_valence_band": {"(+1/0)": {"VASP_eV": 0.57, "dft_eV": 0.57, "difference_as_percent_of_the_gap": -0.1}}, "formation_energy_from_the_elements_in_mid_gap": {"VASP_eV": 1.71, "dft_eV": 1.62, "difference_as_percent": -5.5}, "search_by_charge": {"0": "It found no state more than 0.05 eV lower."}}}, "HSE06": {"method": {"name": "HSE06 supercell at one k-point, with the atoms relaxed from where r²SCAN left them after a search in PBEsol, and corrected for its size, with r²SCAN's changes of energy in a larger supercell of 160 atoms", "program": "Our DFT code, after the semilocal runs in VASP 6.6.1, with our own scripts for the search, the relaxations and the size correction", "known_error": "As it's run here, against 18 measured levels of s and p elements on a site (13 in Si or Ge), this method was 0.08 eV off on average, or 9% of the gap (36% at worst), and mostly too high, where guessing mid-gap is 32% off. That passed our mark. The tests of the method as it's run here weren't blind: the calculation, and our rules for which values count, were refined after results on those cases had been seen, though nothing was fitted to them. It usually binds a localised hole less deeply than the study in r²SCAN does."}, "values": {"host_band_gap_eV": 3.87, "stable_charges": [1, 0], "transition_levels": [{"charges": "+1/0", "above_valence_band_eV": 0.2, "below_conduction_band_eV": 3.67}], "capture_of_a_carrier": {"charge_before": 1, "captures": "electron", "zero_phonon_line_eV": 3.67, "relaxation_energy_eV": 0.82, "mean_phonon_energy_meV": 50, "huang_rhys_factor": 16.5, "classical_barrier_to_nonradiative_capture_eV": 2.45, "emission_peak_if_radiative_eV": 2.84, "emission_width_at_300_K_eV": 0.55}}}, "DD-RSH-CAM": {"method": {"name": "DD-RSH-CAM supercell at one k-point, with the atoms relaxed from where r²SCAN left them after a search in PBEsol, and corrected for its size, with r²SCAN's changes of energy in a larger supercell of 160 atoms", "program": "Our DFT code, after the semilocal runs in VASP 6.6.1, with our own scripts for the search, the relaxations and the size correction", "known_error": "As it's run here, against 16 measured levels of s and p elements on a site (13 in Si or Ge), this method was 0.10 eV off on average, or 10% of the gap (42% at worst), and mostly too high, where guessing mid-gap is 31% off. That passed our mark. It gave no value for 2 more. The tests of the method as it's run here weren't blind: the calculation, and our rules for which values count, were refined after results on those cases had been seen, though nothing was fitted to them. Localised holes have come out over 1 eV too deep, which for Li in MgO is over 150% of the measured depth."}, "values": {"host_band_gap_eV": 5.73, "stable_charges": [2, 1, 0], "transition_levels": [{"charges": "+2/+1", "above_valence_band_eV": 0.31, "below_conduction_band_eV": 5.42}, {"charges": "+1/0", "above_valence_band_eV": 1.73, "below_conduction_band_eV": 4.01}], "capture_of_a_carrier": {"charge_before": 1, "captures": "electron", "zero_phonon_line_eV": 4.01, "relaxation_energy_eV": 1.15, "mean_phonon_energy_meV": 49, "huang_rhys_factor": 23.2, "classical_barrier_to_nonradiative_capture_eV": 1.79, "emission_peak_if_radiative_eV": 2.86, "emission_width_at_300_K_eV": 0.65}, "further_charges_may_be_stable": true}}}, "agreement": "The functionals r²SCAN, HSE06 and DD-RSH-CAM agree that this defect can turn positive (a donor level), but not on its charges: in r²SCAN and HSE06 it is stable at a charge of +1 and 0; in DD-RSH-CAM at +2, +1 and 0. A level counts here however deep it is, and needn't dope the crystal. Further charges may be stable in DD-RSH-CAM. The one level that can be compared is (+1/0): r²SCAN, HSE06 and DD-RSH-CAM put it 15%, 5% and 30% of the way up their gaps, and differ by 25% of the gap. These results aren't independent: the hybrids start from r²SCAN's structures and spins, or from each other's, and try no other charge, and r²SCAN takes HSE06's band edges.", "formation_energy_from_the_elements_in_mid_gap": {"about": "The guest comes from its element at 0 K, and any atom that it replaces returns to its own, so no compound limits their chemical potentials. The Fermi level is in the middle of HSE06's gap, and each method has its own lowest charge there. The elements have r²SCAN's structures and magnetic orders in each method, but for weak moments and moves worth under 0.05 eV, and any change that r²SCAN found in a larger supercell is added in each. Unless it's noted otherwise, the r²SCAN and rev-vdW-DF2 values are VASP's, shifted by our DFT code's difference from it on single points in r²SCAN. The HSE06 value comes from the same code and supercells as its levels, with no dispersion forces. The rev-vdW-DF2 value comes from single points in VASP on r²SCAN's structures and spins, at each charge within 0.5 eV of the lowest in r²SCAN. HSE06's and rev-vdW-DF2's formation energies haven't been checked against measurements.", "r²SCAN": {"program": "VASP, shifted towards our DFT code", "charge": 0, "energy_eV": 1.62}, "HSE06": {"program": "our DFT code", "charge": 0, "energy_eV": 1.79, "by_charge_with_fermi_level_at_valence_band_top_eV": {"+1": 1.59, "0": 1.79}}, "rev-vdW-DF2": {"program": "VASP, shifted towards our DFT code", "charge": 0, "energy_eV": 1.68}, "agreement": {"on_the_sign": "they agree", "spread_eV": 0.17, "spread_as_percent_of_the_mean_size": 10}}, "explaining_quantities": {"about": "These are for the first supercell, and the charges that came out stable, except those whose energy is only an estimate. Each functional relaxes from the last one's structure, and stops once it's predicted to gain under 8 meV more (16 in r²SCAN, after its first step), so distances may be a few hundredths of an Å off its own minimum, or still the last one's. One k-point can split bonds that should be equal, by as much as 6% for a soft centre in a narrow gap, and so a splitting of that size doesn't show a real distortion. A guest's move off its site may be false too. Orbitals are Kohn–Sham ones at the supercell's one k-point, which misses the band edges, and count from that functional's own valence-band top with no correction for the cell's charge, so they aren't transition levels. The nearest atoms needn't all be bonded.", "host_band_edges_on_r²SCAN's_structure_with_the_mean_potentials_aligned": {"r²SCAN": {"valence_band_top_eV": 0.0, "conduction_band_bottom_eV": 2.66}, "HSE06": {"valence_band_top_eV": -0.92, "conduction_band_bottom_eV": 2.95}}, "host_static_permittivity_in_r²SCAN_principal_values": [6.5, 6.9, 7.7], "r²SCAN": {"moments_and_shares": "within VASP's atomic spheres", "nearest_atoms_of_the_replaced_atom_Å": {"O": [1.96, 1.96, 1.97, 1.97]}, "by_charge": {"+1": {"nearest_atoms_Å": {"O": [2.39, 2.42, 2.43, 2.5]}, "guest_off_its_site_Å": 0.17, "largest_move_of_a_host_atom_Å": 0.59, "percent_of_the_trapped_carrier_on_the_guest": 6}, "0": {"nearest_atoms_Å": {"O": [2.44, 2.44, 2.45, 2.53]}, "guest_off_its_site_Å": 0.15, "largest_move_of_a_host_atom_Å": 0.71, "the_cell's_moment_μB": 0, "highest_filled_orbital": {"eV": 0.07, "percent_on_the_guest": 3}, "lowest_empty_orbital": {"eV": 3.54, "percent_on_the_guest": 1}}}}, "HSE06": {"moments_and_shares": "Hirshfeld's and Voronoi's, in our DFT code", "nearest_atoms_of_the_replaced_atom_Å": {"O": [1.96, 1.96, 1.97, 1.98]}, "by_charge": {"+1": {"nearest_atoms_Å": {"O": [2.37, 2.41, 2.43, 2.49]}, "guest_off_its_site_Å": 0.17, "largest_move_of_a_host_atom_Å": 0.61, "the_cell's_moment_μB": 1, "moment_on_the_guest_μB": 0.07, "highest_filled_orbital": {"eV": -0.04, "percent_on_the_guest": 0}, "lowest_empty_orbital": {"eV": 1.04, "percent_on_the_guest": 8}}, "0": {"nearest_atoms_Å": {"O": [2.4, 2.4, 2.42, 2.52]}, "guest_off_its_site_Å": 0.13, "largest_move_of_a_host_atom_Å": 0.67, "the_cell's_moment_μB": 0, "highest_filled_orbital": {"eV": 0.1, "percent_on_the_guest": 4}, "lowest_empty_orbital": {"eV": 4.78, "percent_on_the_guest": 1}}}}, "DD-RSH-CAM": {"moments_and_shares": "Hirshfeld's and Voronoi's, in our DFT code", "nearest_atoms_of_the_replaced_atom_Å": {"O": [1.96, 1.96, 1.96, 1.97]}, "by_charge": {"+2": {"nearest_atoms_Å": {"O": [2.34, 2.45, 2.47, 2.52]}, "guest_off_its_site_Å": 0.81, "largest_move_of_a_host_atom_Å": 1.48, "the_cell's_moment_μB": 0, "highest_filled_orbital": {"eV": 0.17, "percent_on_the_guest": 2}, "lowest_empty_orbital": {"eV": 6.34, "percent_on_the_guest": 3}}, "+1": {"nearest_atoms_Å": {"O": [2.37, 2.38, 2.45, 2.46]}, "guest_off_its_site_Å": 0.15, "largest_move_of_a_host_atom_Å": 0.61, "the_cell's_moment_μB": 1, "moment_on_the_guest_μB": 0.07, "highest_filled_orbital": {"eV": -0.07, "percent_on_the_guest": 3}, "lowest_empty_orbital": {"eV": 4.11, "percent_on_the_guest": 9}}, "0": {"nearest_atoms_Å": {"O": [2.4, 2.4, 2.4, 2.51]}, "guest_off_its_site_Å": 0.11, "largest_move_of_a_host_atom_Å": 0.65, "the_cell's_moment_μB": 0, "highest_filled_orbital": {"eV": 0.12, "percent_on_the_guest": 5}, "lowest_empty_orbital": {"eV": 6.67, "percent_on_the_guest": 2}}}}}, "structure": {"host": {"relaxed_in": "r²SCAN", "relaxed_by": "our DFT code", "cell": {"a": 3.265, "b": 5.614, "c": 5.153}, "sites": [["Mg", "2a", 0, 0.1706, 0], ["Zn", "2b", 0.5, 0.333, 0.5002], ["O", "2a", 0, 0.1638, 0.6163], ["O", "2b", 0.5, 0.3324, 0.1146]], "starting_structure": "an ordered model of a disordered alloy, made by putting other elements into a structure from the Materials Project or the Crystallography Open Database and relaxing it with the learned potential PET-OMat"}, "defect_in_r²SCAN": {"supercell_vectors_Å": [[-6.529, 5.614, 5.153], [-6.529, 5.614, -5.153], [-6.529, -5.614, 5.153]], "the_16_nearest_atoms_from_the_guest_by_charge_Å": {"+1": [["O", 2.03, 0.97, 0.8], ["O", 0.1, -2.27, 0.84], ["O", -1.99, 1.07, 0.89], ["O", 0.1, -0.17, -2.49], ["O", 0.08, -0.12, 3.23], ["Zn", -1.6, 0.83, -2.68], ["Zn", -1.63, 2.85, 0.06], ["Zn", 1.8, 0.83, -2.64], ["Zn", 1.82, 2.76, 0.08], ["Mg", -3.34, -0.14, 0.06], ["Zn", -1.59, 0.83, 2.86], ["Zn", 1.78, 0.84, 2.75], ["Zn", -1.52, -3.03, 0.09], ["Mg", 0.1, -2.12, -2.69], ["Mg", 3.46, -0.1, 0.09], ["Zn", 1.73, -3.01, 0.09]], "0": [["O", 1.97, 1.13, 0.9], ["O", -1.97, 1.13, 0.9], ["O", 0.0, -2.26, 0.96], ["O", 0.0, -0.05, -2.53], ["Zn", 1.7, 0.97, -2.6], ["Zn", -1.7, 0.96, -2.6], ["O", 0.0, -0.01, 3.32], ["Mg", 0.0, -2.0, -2.67], ["Zn", -1.64, -2.91, 0.16], ["Zn", 1.64, -2.91, 0.16], ["Mg", 3.35, 0.03, 0.16], ["Zn", 1.71, 2.89, 0.15], ["Mg", -3.36, 0.03, 0.16], ["Zn", -1.72, 2.89, 0.15], ["Zn", 1.66, 0.96, 2.83], ["Zn", -1.67, 0.96, 2.83]]}}}, "notes": {"on all the methods": ["Charges from +2 to −2 were calculated, in a supercell of 64 atoms whose images lie 10.0 Å apart. There, at one mean-value k-point, away from Γ, VASP relaxed 30 defect structures with PBEsol, and then, with r²SCAN, the best at each charge that the defect held. A relaxation stops, often at its first step in the second functional, once it is predicted to gain under 4 meV more in the first or 8 meV in the second (16 after its first step), and that gain is counted. One that runs out of steps may have up to 50 meV left. The size correction (after Kumagai and Oba) uses a static permittivity of 6.5 to 7.7 by axis. Of the structures in PBEsol, 4 began from random distortions, at a charge of 0. Where PBEsol left other forms near the best there, the lowest few were relaxed in r²SCAN too. Last, one in PBEsol began from the best structure of a nearby charge. That stage found no clearly lower state that is counted.", "An electron that might trap itself beside it wasn't sought.", "Only the nearest neighbours are listed, so longer bonds may be left out.", "Every value leaves out spin–orbit coupling, which in r²SCAN hardly changes the host's gap.", "The host was relaxed with its symmetry kept. On a coarser k-mesh that both codes took, VASP's gap with the supercell's PAW files differs from our DFT code's in HSE06 by −0.040 eV (−1.0%), and in DD-RSH-CAM by −0.059 eV (−1.0%). The conduction-band bottom is set by our DFT code's gap, so depths below it from VASP's cells would change by as much against VASP's own.", "DD-RSH-CAM's share of exact exchange comes from the electronic permittivity in r²SCAN, and wasn't made self-consistent. Fitted to the screening in the random-phase approximation on r²SCAN's bands, its inverse range is 1.39 Å⁻¹.", "The search can still miss a lower structure. In 91 settled defects of a random sample, twelve further random starting structures at each charge that they held lowered the least energy at some Fermi level by over 0.1 eV in 11, in r²SCAN's first supercell. The median of those falls was 0.4 eV (17% of the gap), and the largest 1.9 eV. Counting unstable charges too, 27 of 424 states fell by over 0.1 eV. This record's values include no such further random structures.", "To scale any error here, 0.1 eV is 2.6% of this crystal's gap in HSE06. The tests and other runs of ours that the methods' notes cite mostly used earlier builds of the programs."], "on r²SCAN": ["Aligned by the mean electrostatic potential, HSE06's valence-band top lies 0.92 eV below r²SCAN's, and its conduction-band bottom 0.29 eV above r²SCAN's, whose gap is 2.66 eV with the supercell's settings. Unless it is said below, a deep level stays put while those edges move, so its depth changes by that edge's shift.", "With r²SCAN, VASP also relaxed the states that are stable or nearly so in a larger supercell, of 160 atoms whose images lie 13.1 Å apart, and corrected them likewise. That changed their energies by +0.05 eV at +1 with the hole trapped, −0.06 eV at +1 with the hole trapped in another way and −0.04 eV at 0. The results include those changes, while the structures and the relaxation that follows a capture are the first cell's. Any other charge takes the change of the nearest one that was repeated without a trapped carrier. Counting from the valence-band top, the first cell alone gave (+1/0) at 0.62 eV.", "At the level (+1/0) the hole is localised on a single O (one with 1 Ba, 1 Mg and 2 Zn neighbours). Its energy is taken from the orbital that it empties, in the distorted cell with that orbital filled, since r²SCAN would spread it out, and moves with the valence-band top from r²SCAN to HSE06.", "At a charge of 0, it has 4 O at 2.44 to 2.53 Å, where Mg had 4 O at 1.97 Å, and one O atom has moved 0.7 Å away from the defect's site. At a charge of +1 the defect has the localised hole. 55% of its orbital is on one O, with 6% on one Ba nearby. The O's bond to Mg, of 1.91 Å, lengthens by 0.07 Å, its 2 bonds to Zn, of 1.93 to 1.96 Å, lengthen by 0.07 Å, and its bond to Ba, of 2.44 Å, shortens by 0.01 Å.", "These energies put the crystal 51 meV per atom above its competing phases of other formulas, so it is taken as level with them, which narrows the chemical potentials' range or fixes them.", "At a charge of +1 the defect can capture an electron from the conduction-band bottom, which frees 3.30 eV. The atoms then move, by 2.6 amu^½ Å in mass-weighted distance, and give 0.59 eV to phonons, so the emission peaks at 2.71 eV. Of that relaxation, 0.31 eV is the correction for the cell's size, mostly for the ions' polarisation beyond it. The motion and its forces are only those within the cell. By the forces that set off that motion, the phonons' mean energy is 54 meV, and so the Huang–Rhys factor is 11. That makes the band 0.42 eV wide at half its height in the cold, and 0.48 eV at 300 K. The two states' parabolas cross 3.1 eV up, which is the classical barrier to capture without light. Any error in HSE06's gap passes into these energies. Stiff modes rule the phonons' mean energy, so the Huang–Rhys factor is a lower bound. In our tests of an earlier version of this method in GaN, emission peaks were 0.15 to 0.9 eV too low, or 4 to 26% of its gap.", "With the Fermi level at the valence-band top, the formation energy is 2.17 eV at a charge of +2. By these runs that charge is never stable, and in a larger cell the defect may not keep it.", "O₂ is taken as no richer than at 1000 K and 1 bar, and all else is at 0 K. No growth is in equilibrium with so unstable a crystal. ", "The supercell's shape and volume were held, and the strain around this Ba reaches its images, so the formation energies may be too high or too low.", "HSE06 often makes so wide a gap too narrow, by a few tenths of an eV or, in the widest, by over 2 eV, so levels may lie further from one edge or both than is given, and one just inside the true gap may be missed. The edges' error also passes into the formation energies of charged states, and of those with a shallow or localised carrier.", "The chemical potentials rest on energies at 0 K in r²SCAN, by our DFT code, of the elements, the host and any competing phases, each relaxed within its symmetry and searched for lower magnetic states in small cells. Those phases were picked from lists of known and predicted crystals by earlier calculations and learned potentials' estimates, so one may have been missed. Unmeasured cells that seem to be only the host with a little of the guest weren't counted.", "The formation energy depends only on the difference between the two chemical potentials, and other pairs may give the same."], "on HSE06": ["Our DFT code then relaxed the perfect cell and four of the defect's structures in HSE06, on the same lattice. The perfect cell's atoms moved by up to 0.01 Å, which gained 0.01 eV, and the defect's structures were given the same moves beforehand. The valence-band top and the gap of 3.87 eV are HSE06's by our DFT code for the crystal's own cell, whose atoms were relaxed likewise, but on a k-mesh and with its symmetry kept. That hardly changed the gap.", "At each structure's end our DFT code searched for a lower electronic state, with the net spin free. The atoms were held in that search, so it can miss a state that is lower only once they have moved. For the states that count it found none more than 0.03 eV lower.", "With r²SCAN, VASP also relaxed the states that are stable or nearly so in a larger supercell, of 160 atoms whose images lie 13.1 Å apart, and corrected them likewise. That changed their energies by −0.06 eV at +1 and −0.04 eV at 0. HSE06 wasn't run in that cell, and its energies at those charges are given the same changes. Any other charge takes the change of the nearest one that was repeated without a trapped carrier. Where its own hole is spread and not trapped, that state takes the change of the one without it.", "As the Fermi level rises through the gap, the defect's charge goes from +1 to 0. (+1/0) lies 0.20 eV above the valence-band top and 3.67 eV below the conduction-band bottom. No negative state was found to be stable in the gap.", "Counting from the valence-band top, the study from r²SCAN's energies, in the same gap, has (+1/0) at 0.57 eV. That study's energy at a charge of +1 isn't plain r²SCAN's, whose self-interaction tends to spread a carrier. The trapped hole's energy is taken from its orbital, as calculated in the same structure without that carrier.", "At a charge of 0, it has 4 O at 2.40 to 2.52 Å, where Mg had 4 O at 1.97 Å. At a charge of +1, with one unpaired electron and 70% of the atoms' spin on one O, it has 4 O at 2.37 to 2.49 Å, where Mg had 4 O at 1.97 Å.", "At a charge of +2 it can rearrange, but the best such structure that was found misses being stable by 0.73 eV where it comes nearest: it has 4 O at 2.37 to 2.52 Å, where Mg had 4 O at 1.97 Å, and lies 0.8 Å off the site, and one O atom has moved 1.5 Å off its site, and two O have formed a bond of 1.47 Å.", "The defect's own relaxation in HSE06 gained 0.07 eV at +2, 0.05 eV at +1 and 0.04 eV at 0. With self-interaction taken out, the study in r²SCAN traps a hole 0.57 eV from the valence-band top, at a charge of +1. Methods can differ by half an eV or more on such a carrier, even on one structure.", "At a charge of +1 the defect can capture an electron from the conduction-band bottom, which frees 3.67 eV. The atoms then move, by 3.3 amu^½ Å in mass-weighted distance, and give 0.82 eV to phonons, so the emission peaks at 2.84 eV. Of that relaxation, 0.29 eV is the correction for the cell's size, mostly for the ions' polarisation beyond it. The motion and its forces are only those within the cell. By the forces that set off that motion, the phonons' mean energy is 50 meV, and so the Huang–Rhys factor is 16. That makes the band 0.48 eV wide at half its height in the cold, and 0.55 eV at 300 K. The two states' parabolas cross 2.5 eV up, which is the classical barrier to capture without light. Any error in HSE06's gap passes into these energies. Stiff modes rule the phonons' mean energy, so the Huang–Rhys factor is a lower bound. This hybrid's light, as it's calculated here, wasn't checked against measurement.", "HSE06 often makes so wide a gap too narrow, by a few tenths of an eV or, in the widest, by over 2 eV, so levels may lie further from one edge or both than is given, and one just inside the true gap may be missed.", "The search can miss holes that are trapped on separate anions, and the hybrid was given a further start for them only where its notes say so, on one choice of atoms. So a state with several holes may lie lower than any here, by some tenths of an eV or more, which would move or add levels on the valence band's side."], "on DD-RSH-CAM": ["Our DFT code then relaxed the perfect cell and four of the defect's structures in DD-RSH-CAM, on the same lattice. The perfect cell's atoms moved by up to 0.01 Å, which gained 0.01 eV, and the defect's structures were given the same moves beforehand. The valence-band top and the gap of 5.73 eV are DD-RSH-CAM's by our DFT code for the crystal's own cell, whose atoms were relaxed likewise, but on a k-mesh and with its symmetry kept. That widened the gap by 0.01 eV. DD-RSH-CAM's share of exact exchange falls from 100% at short range to 30% at long range, which is the inverse of the crystal's electronic permittivity, and is half way between at 0.3 Å.", "At each structure's end our DFT code searched for a lower electronic state, with the net spin free. The atoms were held in that search, so it can miss a state that is lower only once they have moved. For the states that count it found none more than 0.03 eV lower.", "With r²SCAN, VASP also relaxed the states that are stable or nearly so in a larger supercell, of 160 atoms whose images lie 13.1 Å apart, and corrected them likewise. That changed their energies by −0.06 eV at +1 and −0.04 eV at 0. DD-RSH-CAM wasn't run in that cell, and its energies at those charges are given the same changes. Any other charge takes the change of the nearest one that was repeated without a trapped carrier. Where its own hole is spread and not trapped, that state takes the change of the one without it.", "As the Fermi level rises through the gap, the defect's charge goes from +2 to +1, then 0. (+2/+1) lies 0.31 eV above the valence-band top and 5.42 eV below the conduction-band bottom. (+1/0) lies 1.73 eV above the valence-band top and 4.01 eV below the conduction-band bottom. No negative state was found to be stable in the gap.", "Counting from the valence-band top, the study from r²SCAN's energies, in HSE06's gap of 3.9 eV, has (+1/0) at 0.57 eV. That puts (+1/0) 3.30 eV below HSE06's conduction-band bottom. That study's energy at a charge of +1 isn't plain r²SCAN's, whose self-interaction tends to spread a carrier. The trapped hole's energy is taken from its orbital, as calculated in the same structure without that carrier.", "At a charge of 0, it has 4 O at 2.40 to 2.51 Å, where Mg had 4 O at 1.97 Å. At a charge of +1, with one unpaired electron and 85% of the atoms' spin on one O, it has 4 O at 2.37 to 2.46 Å, where Mg had 4 O at 1.97 Å. At a charge of +2, it has 4 O at 2.34 to 2.52 Å, where Mg had 4 O at 1.97 Å, and lies 0.8 Å off the site, and one O atom has moved 1.5 Å off its site, and two O have formed a bond of 1.45 Å.", "The defect's own relaxation in DD-RSH-CAM gained 0.14 eV at +2, 0.20 eV at +1 and 0.05 eV at 0. With self-interaction taken out, the study in r²SCAN traps a hole 0.57 eV from the valence-band top, at a charge of +1. Methods can differ by half an eV or more on such a carrier, even on one structure.", "At a charge of +1 the defect can capture an electron from the conduction-band bottom, which frees 4.01 eV. The atoms then move, by 3.4 amu^½ Å in mass-weighted distance, and give 1.15 eV to phonons, so the emission peaks at 2.86 eV. Of that relaxation, 0.31 eV is the correction for the cell's size, mostly for the ions' polarisation beyond it. The motion and its forces are only those within the cell. By the forces that set off that motion, the phonons' mean energy is 49 meV, and so the Huang–Rhys factor is 23. That makes the band 0.56 eV wide at half its height in the cold, and 0.65 eV at 300 K. The two states' parabolas cross 1.8 eV up, which is the classical barrier to capture without light. Any error in DD-RSH-CAM's gap passes into these energies. Stiff modes rule the phonons' mean energy, so the Huang–Rhys factor is a lower bound. This hybrid's light, as it's calculated here, wasn't checked against measurement.", "In our tests on oxides of Zn, Cd or main-group metals, DD-RSH-CAM's gap was usually wider than the measured one, in nine of them by 0.7 eV on average. So this gap may be too wide, and levels may lie nearer one edge or both than is given.", "The search didn't go past a charge of +2, at which two O are bonded to each other. Such a state can often take a further hole, so a higher charge may be stable.", "The search can miss holes that are trapped on separate anions, and the hybrid was given a further start for them only where its notes say so, on one choice of atoms. So a state with several holes may lie lower than any here, by some tenths of an eV or more, which would move or add levels on the valence band's side.", "At a charge of +2, some of the holes are in a bond between the host's own O atoms. In DD-RSH-CAM the lowest such bond that we found in the perfect crystal, calculated likewise, has its own level (+2/0) 0.93 eV above the valence-band top. To move two of the defect's holes into one far away would cost 0.29 eV at +2 (by that bond's energy in the first supercell).", "This Ba has no valence electron left to give once the defect's charge is 0, so at +2 the further holes are on the host's atoms."]}, "run_times": ["HSE06 single point, with a search for lower states, in our DFT code, 2 runs (64 atoms): 92 to 159 s each on 8 vCPUs (AMD EPYC).", "HSE06 relaxation, with a search for lower states, in our DFT code, 5 runs (64 atoms): 133 to 1,841 s each on 8 vCPUs (AMD EPYC, Intel Xeon).", "HSE06 band edges of the host in our DFT code (8 atoms): 12 s on 16 vCPUs (AMD EPYC).", "HSE06 relaxation of the host's own cell in our DFT code (8 atoms): 16 s on 8 vCPUs (AMD EPYC).", "HSE06 band edges of the host in our DFT code (8 atoms): 24 s on 8 vCPUs (AMD EPYC).", "DD-RSH-CAM single point, with a search for lower states, in our DFT code, 2 runs (64 atoms): 127 to 240 s each on 8 vCPUs (AMD EPYC).", "DD-RSH-CAM relaxation, with a search for lower states, in our DFT code, 5 runs (64 atoms): 191 to 1,487 s each on 8 vCPUs (AMD EPYC, Intel Xeon).", "DD-RSH-CAM band edges of the host in our DFT code (8 atoms): 14 s on 16 vCPUs (AMD EPYC).", "DD-RSH-CAM relaxation of the host's own cell in our DFT code (8 atoms): 81 s on 8 vCPUs (Intel Xeon).", "DD-RSH-CAM band edges of the host in our DFT code (8 atoms): 54 s on 8 vCPUs (Intel Xeon).", "HSE06 single point of a reference in our DFT code, 2 runs (1 to 2 atoms): 19 to 24 s each on 8 vCPUs (AMD EPYC).", "r²SCAN single point, with a search for lower states, in our DFT code, 3 runs (64 atoms): 29 to 72 s each on 8 vCPUs (AMD EPYC, Intel Xeon).", "r²SCAN single point of a reference in our DFT code, 2 runs (1 to 2 atoms): 2 to 4 s each on 8 vCPUs (AMD EPYC)."]}